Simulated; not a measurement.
{"formula": "YGeSe", "space_group": "I4/mmm", "property": "orbital make-up of the electronic states", "method": {"name": "r²SCAN, with Löwdin's projections of the states", "program": "our DFT code", "known_error": "In our tests on 61 crystals, our DFT code and VASP agreed within 0.05 eV on a centre and 1 point on a share nine times in ten, but another choice of orbitals often changes a share by 10 to 60% of itself, and typically moves a centre by 0.1 eV, or by 0.3 for an early metal's d and 0.7 for a metal's p."}, "notes": ["Our DFT code projects the states on free atoms' orbitals, made orthogonal by Löwdin's method, and our own script averages over energy, so counts and shares are approximate.", "A shell's centre is the mean energy of the middle 80% of its filled states, over all its element's atoms, and its marks are the means around their 10% and 90% points. Its count includes its share of the bonds, so a formally empty shell has one too.", "Energies are from the Fermi level, and states are counted down to −17 eV. A shell may have gaps between its marks, so its centre is a mean and needn't be a level. Weight in a distant band can pull a mark far out, and the centre too.", "Densities of states are of both spins, and are converged to about 5%, except beside narrow peaks and in dips. Those at the Fermi level are averaged over about 0.1 eV, so beside a steep edge they take in its tail.", "The rest of the states lies in shells that aren't named, such as most elements' outer s, or in no orbital, as between the atoms. Most metals' empty p shells aren't projected on, so their neighbours' counts and shares take in part of that weight.", "The d shell of Y is wide enough to take in part of the neighbours' states, so its weight in the filled states and at the Fermi level can be too high.", "These states are calculated without spin–orbit coupling, which would split Se 4p."], "values": {"filled_shells": {"Y 4d": {"electrons_per_atom": 1.9, "centre_eV": null, "lower_mark_eV": null, "upper_mark_eV": -0.6}, "Ge 4s": {"electrons_per_atom": 1.5, "centre_eV": -7.92, "lower_mark_eV": -10.7, "upper_mark_eV": -3.5}, "Ge 4p": {"electrons_per_atom": 2.7, "centre_eV": null, "lower_mark_eV": null, "upper_mark_eV": -0.5}, "Se 4p": {"electrons_per_atom": 4.6, "centre_eV": -2.99, "lower_mark_eV": -4.6, "upper_mark_eV": -1.3}}, "states_at_the_fermi_level_per_eV_per_atom": 0.33, "mean_states_per_eV_per_atom_in_ranges_from_the_fermi_level": {"−1.5 to 0 eV": 0.5, "−0.3 to 0 eV": 0.31, "0 to 0.3 eV": 0.4, "0 to 1.5 eV": 0.2}, "shares_at_the_fermi_level_percent": {"Ge 4p": 48, "Y 4d": 38, "Se 4p": 8, "Ge 4s": 4, "the rest": 3}, "states_at_the_fermi_level_per_eV_per_atom_of_its_element": {"Y 4d": 0.38, "Ge 4s": 0.035, "Ge 4p": 0.48, "Se 4p": 0.078}}, "structure": {"cell": {"a": 3.859, "c": 18.243}, "sites": [["Y", "4e", 0, 0, 0.1422], ["Ge", "4c", 0, 0.5, 0], ["Se", "4e", 0, 0, 0.311]], "relaxed_in": "r²SCAN", "starting_structure": "a calculated one from the Alexandria database"}, "ground_state": {"method": "r²SCAN", "program": "our DFT code", "energy_above_hull_meV_per_atom": 120, "magnetic_order": "none"}, "notes_on_the_results": {"notes": ["Part of Y 4d lies far down, among the s bands, which pull its lower mark down to −10.4 eV, and can pull its centre too, which comes out at −3.20 eV, so neither is given as a value.", "Part of Ge 4p lies far down, among the s bands, which pull its lower mark down to −7.7 eV, and can pull its centre too, which comes out at −2.47 eV, so neither is given as a value.", "Within 1.5 eV of the Fermi level the density of states, per eV and atom and averaged over about 0.1 eV, is highest (0.86) at −0.90 eV. It stays above half of that from −1.33 to −0.48 eV. Within 1.5 eV of the Fermi level it is lowest (0.11) at +0.75 eV."]}, "run_times": {"this_property": ["Our DFT code, r²SCAN single point with density of states (6 atoms, 10×10×10 k-mesh, 17×17×17 k-mesh for the density of states): 33 s on 16 vCPUs (Intel Xeon)."]}}